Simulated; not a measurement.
{"material": "amorphous SiO₂/largely crystalline HfO₂ with an oxide layer of 75% Ba and 25% Lu", "family": "dipole layers between amorphous silica and largely crystalline hafnia", "design": {"dopant": "Ba", "codopant": "Lu", "share": 25}, "added_cations_1e14_per_cm2": {"Ba": 5.44, "Lu": 1.81}, "method": "Learned potentials made this structure. NEP89 quenched the two films, and PET-MAD relaxed them, and then, with every mass set to 25 u, melted the middle of the stack at 5000 K, held it at 3200 K for 4.5 ps, cooled it to 1400 K in 9 ps and then to 100 K, and relaxed it. r²SCAN at 500 eV (PAW, Γ point, dipole correction) then relaxed it for up to 12 steps, towards 0.12 eV/Å. Atoms tagged 0 stayed where the potentials put them, and those tagged 2 moved as one body. The undoped stacks' and crystalline oxides' values were calculated beforehand in the DFT code, with the same PAW files. A threshold shift is the vacuum step of a blank, which is the same stack with a layer of HfO₂, less this stack's.", "check_against_measurements": "This method missed its check: for six elements, differences between mean shifts were 0.32 V off, where 0.25 was allowed and predicting no change gives 0.44. That supports a large change's direction, and not its size. The other quantities are unchecked. No measured shift was compared for Ba. No measured shift was compared for Lu.", "limits": "There is no silicon channel, gate metal or fixed charge, and the layer was put at the interface by hand. The potentials have no explicit long-range electrostatics. PET-MAD's energies favour large dipoles more than r²SCAN's do, so it probably exaggerates differences between layers. The slab's free faces can set its gap. The melt's height is fixed by an assumed volume for each oxide, which the added thickness mostly repeats.", "note": "This is one small glass. Its step scatters from glass to glass by 0.6 to 1.2 V, depending on the layer, so only the mean of many is a prediction. A state's shares are as the DFT code divides it among the atoms, and another division would give other shares.", "zero_of_the_shifts": "The blank only adds HfO₂ to HfO₂, which should shift nothing, yet its vacuum step lies 0.26 ± 0.05 V from that of the stack with no layer, for an unknown cause. So the zero of these shifts is unsure by about that much, and those from the blank were mostly more negative than the measured ones.", "threshold_shift_of_all_cells_V": {"mean": -1.091, "standard_error": 0.083, "cells": 128, "mean_from_the_stack_with_no_layer": -0.827}, "r2SCAN": {"vacuum_step_hafnia_less_silica_eV": -0.505, "slab_gap_eV": 3.95, "highest_filled_state_shares": {"O": 0.91, "Si": 0.0, "Hf": 0.03, "Ba": 0.05, "Lu": 0.01}, "lowest_empty_state_shares": {"O": 0.48, "Si": 0.01, "Hf": 0.4, "Ba": 0.1, "Lu": 0.01}, "threshold_shift_V": -0.586, "largest_force_left_eV_per_angstrom": 0.095, "dopants": {"Ba": {"effective_coordination_number": 5.05, "oxygen_bond_angstrom": 2.666, "share_of_its_oxygens_on_Si": 0.44, "share_of_its_oxygens_on_Hf": 0.64}, "Lu": {"effective_coordination_number": 4.92, "oxygen_bond_angstrom": 2.166, "share_of_its_oxygens_on_Si": 0.0, "share_of_its_oxygens_on_Hf": 0.9}}, "Si_O_Si_bridges": 44, "oxygens_on_one_Si": 8, "O_O_bonds": 0}, "structure_from_the_learned_potentials": {"cell_angstrom": [10.5, 10.5, 30.0], "elements": "O O O Si O O Si Si O O O O O O Si O O Si Si O O O Si O O Si Si Si Si O O O Si Si O O O O O O O O O Si O Si O O O O O O Si Si Si O Si O Si O Si O O Si O Si Si O O O O O O O Hf Hf O O O Hf O O O Hf O Hf Hf O O O O Hf O Hf O O Hf O Hf O Hf O O Hf O Hf O O O O O O Hf O O O O Hf Hf Hf O O O O O Hf O Hf O O O Hf Hf Hf O O Hf O Hf O O O O O Ba Ba O O O O Ba O O Lu Ba O Lu Ba O O Ba", "tags": "01010100010011000111100111110000001010000111001100110011100000001111001121211112211112222111111121111222212212222111221122211112121121122122112111111111111111111", "positions_angstrom": [[1.491, 1.993, 9.063], [1.833, 4.105, 10.413], [9.067, 2.102, 5.557], [2.187, 10.293, 12.715], [9.126, 8.83, 7.715], [3.227, 6.147, 12.506], [10.117, 4.784, 8.439], [3.852, 3.66, 6.726], [1.049, 8.034, 7.782], [4.914, 8.302, 10.716], [8.272, 7.332, 5.714], [5.706, 0.946, 8.284], [7.158, 1.753, 10.4], [0.227, 10.235, 9.164], [5.2, 6.271, 7.341], [8.322, 10.027, 5.52], [3.523, 3.583, 8.286], [0.767, 0.936, 10.11], [3.861, 5.027, 13.518], [0.147, 4.29, 12.509], [7.419, 7.934, 11.293], [2.605, 4.09, 5.814], [10.39, 8.672, 8.717], [1.685, 0.197, 11.206], [8.683, 6.621, 15.299], [6.808, 1.209, 11.962], [6.006, 8.556, 11.954], [0.355, 3.792, 11.035], [1.323, 4.971, 6.188], [8.034, 4.657, 5.911], [4.728, 7.453, 6.335], [4.507, 6.543, 8.788], [7.152, 0.854, 9.035], [3.943, 8.838, 6.631], [2.47, 7.542, 10.41], [4.949, 4.838, 6.636], [9.855, 4.649, 10.02], [9.481, 3.463, 7.735], [6.614, 1.457, 5.838], [8.233, 0.871, 7.816], [0.058, 4.29, 5.449], [7.466, 9.843, 9.598], [3.37, 3.517, 13.029], [3.838, 7.874, 9.548], [1.112, 4.947, 7.816], [1.286, 8.006, 6.169], [10.466, 2.16, 10.958], [3.669, 2.328, 10.625], [4.82, 10.1, 6.204], [6.773, 6.34, 7.602], [7.868, 1.52, 13.094], [9.646, 8.007, 9.984], [9.26, 3.594, 6.118], [5.319, 1.043, 6.694], [2.674, 3.014, 9.539], [2.803, 8.775, 12.702], [3.958, 2.241, 12.23], [9.29, 6.03, 7.799], [9.034, 8.709, 6.09], [0.013, 8.662, 5.441], [8.076, 6.075, 6.718], [2.578, 8.879, 5.78], [1.52, 6.485, 5.691], [8.101, 0.973, 6.193], [5.957, 7.83, 13.388], [2.23, 7.351, 12.079], [8.469, 9.022, 10.612], [1.082, 10.396, 13.847], [3.565, 8.89, 8.21], [4.25, 2.17, 6.298], [3.397, 0.895, 12.945], [5.567, 2.221, 12.379], [6.905, 5.471, 23.853], [7.758, 4.057, 20.711], [4.193, 5.708, 23.953], [4.214, 9.71, 19.928], [2.852, 8.717, 18.91], [8.864, 0.241, 19.194], [0.023, 4.266, 15.201], [4.309, 1.806, 23.992], [8.217, 0.357, 23.995], [2.581, 6.495, 20.956], [6.758, 2.504, 18.4], [9.04, 5.757, 20.147], [5.045, 3.587, 20.75], [6.974, 7.399, 23.166], [1.41, 3.664, 22.383], [5.271, 7.421, 24.386], [10.49, 3.588, 23.972], [8.216, 7.67, 19.771], [5.472, 5.098, 13.272], [1.164, 1.799, 19.638], [2.838, 5.981, 18.377], [1.59, 7.243, 19.309], [8.29, 1.424, 21.646], [8.266, 5.498, 13.204], [9.567, 9.179, 23.788], [3.342, 9.632, 21.797], [3.958, 5.213, 19.964], [5.557, 6.142, 19.24], [9.598, 9.122, 20.281], [8.033, 8.157, 24.559], [8.32, 6.281, 22.022], [9.183, 5.208, 23.546], [5.7, 2.055, 22.559], [4.978, 2.196, 19.449], [2.723, 2.215, 22.91], [4.903, 5.495, 22.138], [8.943, 0.613, 15.702], [2.338, 5.121, 23.39], [2.987, 0.097, 24.152], [8.492, 9.112, 22.077], [6.395, 3.977, 22.404], [5.882, 0.597, 20.432], [0.651, 6.998, 15.824], [0.967, 1.332, 17.762], [10.266, 6.868, 24.032], [4.182, 9.035, 23.622], [9.636, 6.953, 17.123], [6.813, 5.936, 14.633], [4.64, 3.756, 24.467], [5.501, 0.116, 24.112], [8.028, 3.395, 23.451], [9.967, 2.928, 19.371], [0.126, 7.412, 20.825], [8.249, 2.183, 19.784], [0.815, 10.425, 20.518], [9.394, 1.9, 23.329], [0.08, 8.532, 18.388], [0.215, 0.451, 23.94], [2.14, 3.506, 20.397], [6.775, 7.644, 18.216], [6.837, 0.215, 22.486], [10.172, 5.743, 14.044], [0.085, 5.877, 18.675], [2.886, 7.449, 23.848], [1.696, 0.319, 22.419], [8.1, 5.72, 18.184], [1.302, 6.926, 22.641], [5.807, 8.87, 22.219], [0.396, 1.956, 21.844], [10.472, 5.096, 21.872], [0.844, 8.895, 22.755], [5.517, 9.085, 18.53], [6.747, 1.691, 15.376], [3.366, 7.584, 16.105], [0.767, 7.063, 12.719], [6.184, 10.191, 12.069], [9.145, 9.983, 11.658], [4.325, 3.742, 18.275], [9.253, 9.124, 13.955], [8.303, 8.496, 17.141], [6.777, 4.212, 15.637], [9.897, 10.418, 17.371], [10.24, 2.085, 13.89], [3.42, 5.284, 15.039], [6.262, 4.657, 17.634], [1.816, 4.104, 16.941], [6.019, 6.684, 16.505], [3.333, 1.001, 19.504], [7.06, 5.167, 11.145]]}, "structure_after_r2SCAN": {"cell_angstrom": [10.5, 10.5, 30.0], "elements": "O O O Si O O Si Si O O O O O O Si O O Si Si O O O Si O O Si Si Si Si O O O Si Si O O O O O O O O O Si O Si O O O O O O Si Si Si O Si O Si O Si O O Si O Si Si O O O O O O O Hf Hf O O O Hf O O O Hf O Hf Hf O O O O Hf O Hf O O Hf O Hf O Hf O O Hf O Hf O O O O O O Hf O O O O Hf Hf Hf O O O O O Hf O Hf O O O Hf Hf Hf O O Hf O Hf O O O O O Ba Ba O O O O Ba O O Lu Ba O Lu Ba O O Ba", "tags": "01010100010011000111100111110000001010000111001100110011100000001111001121211112211112222111111121111222212212222111221122211112121121122122112111111111111111111", "positions_angstrom": [[1.491, 1.993, 9.063], [1.866, 4.144, 10.354], [9.067, 2.102, 5.557], [2.157, 10.418, 12.739], [9.126, 8.83, 7.715], [3.178, 6.278, 12.328], [10.117, 4.784, 8.439], [3.852, 3.66, 6.726], [1.049, 8.034, 7.782], [4.933, 8.372, 10.648], [8.272, 7.332, 5.714], [5.706, 0.946, 8.284], [7.18, 1.81, 10.346], [0.263, 10.235, 9.135], [5.2, 6.271, 7.341], [8.322, 10.027, 5.52], [3.523, 3.583, 8.286], [0.716, 0.96, 10.117], [3.99, 5.231, 13.278], [0.252, 4.463, 12.427], [7.426, 8.065, 11.354], [2.605, 4.09, 5.814], [10.39, 8.672, 8.717], [1.644, 0.264, 11.231], [8.727, 7.03, 14.924], [6.837, 1.315, 11.918], [5.975, 8.694, 11.887], [0.401, 3.862, 10.996], [1.323, 4.971, 6.188], [8.034, 4.657, 5.911], [4.728, 7.453, 6.335], [4.507, 6.543, 8.788], [7.152, 0.854, 9.035], [3.943, 8.838, 6.631], [2.453, 7.704, 10.32], [4.949, 4.838, 6.636], [9.86, 4.689, 10.005], [9.481, 3.463, 7.735], [6.614, 1.457, 5.838], [8.233, 0.871, 7.816], [0.058, 4.29, 5.449], [7.404, 9.824, 9.545], [3.461, 3.688, 12.933], [3.852, 7.907, 9.516], [1.112, 4.947, 7.816], [1.286, 8.006, 6.169], [10.473, 2.246, 10.944], [3.692, 2.34, 10.605], [4.82, 10.1, 6.204], [6.773, 6.34, 7.602], [7.933, 1.598, 13.012], [9.603, 8.014, 9.963], [9.26, 3.594, 6.118], [5.319, 1.043, 6.694], [2.676, 3.004, 9.53], [2.809, 8.904, 12.682], [3.987, 2.342, 12.209], [9.29, 6.03, 7.799], [9.034, 8.709, 6.09], [0.013, 8.662, 5.441], [8.076, 6.075, 6.718], [2.578, 8.879, 5.78], [1.52, 6.485, 5.691], [8.101, 0.973, 6.193], [5.826, 8.052, 13.351], [2.215, 7.518, 11.966], [8.465, 9.084, 10.566], [1.08, 10.534, 13.898], [3.565, 8.89, 8.21], [4.25, 2.17, 6.298], [3.36, 1.04, 12.956], [5.595, 2.302, 12.37], [7.12, 6.068, 23.39], [7.968, 4.62, 20.245], [4.408, 6.305, 23.49], [4.417, 10.295, 19.459], [3.065, 9.304, 18.448], [9.1, 0.792, 18.748], [-0.013, 4.605, 15.064], [4.525, 2.402, 23.529], [8.432, 0.953, 23.532], [2.801, 7.095, 20.508], [6.932, 3.051, 17.982], [9.248, 6.298, 19.721], [5.254, 4.184, 20.324], [7.19, 7.995, 22.703], [1.626, 4.261, 21.92], [5.486, 8.018, 23.922], [10.706, 4.185, 23.509], [8.434, 8.237, 19.294], [5.556, 5.34, 12.851], [1.379, 2.364, 19.18], [3.056, 6.571, 17.934], [1.81, 7.816, 18.852], [8.515, 2.012, 21.181], [8.31, 5.684, 12.923], [9.782, 9.776, 23.325], [3.555, 10.227, 21.327], [4.17, 5.812, 19.543], [5.764, 6.756, 18.845], [9.802, 9.665, 19.848], [8.249, 8.753, 24.096], [8.535, 6.878, 21.558], [9.398, 5.805, 23.083], [5.915, 2.652, 22.096], [5.154, 2.787, 19.039], [2.939, 2.812, 22.447], [5.118, 6.092, 21.675], [8.949, 1.126, 15.537], [2.554, 5.718, 22.926], [3.203, 0.694, 23.689], [8.707, 9.709, 21.614], [6.61, 4.574, 21.941], [6.073, 1.176, 19.989], [0.771, 7.243, 15.423], [1.197, 1.914, 17.29], [10.481, 7.465, 23.569], [4.398, 9.632, 23.159], [9.798, 7.397, 16.736], [6.872, 6.269, 14.28], [4.855, 4.352, 24.004], [5.716, 0.713, 23.649], [8.243, 3.992, 22.988], [10.171, 3.476, 18.896], [0.355, 8.007, 20.382], [8.467, 2.721, 19.31], [1.032, 11.004, 20.046], [9.61, 2.497, 22.866], [0.284, 9.023, 17.914], [0.43, 1.047, 23.476], [2.342, 4.087, 19.928], [6.962, 8.21, 17.769], [7.052, 0.812, 22.023], [10.185, 6.021, 13.81], [0.3, 6.405, 18.295], [3.101, 8.045, 23.385], [1.912, 0.916, 21.956], [8.301, 6.236, 17.777], [1.518, 7.523, 22.178], [6.023, 9.466, 21.756], [0.611, 2.548, 21.377], [10.681, 5.679, 21.402], [1.06, 9.492, 22.292], [5.744, 9.691, 18.047], [6.723, 2.091, 15.286], [3.611, 8.011, 15.611], [0.72, 7.286, 12.47], [6.172, 10.317, 11.986], [9.186, 10.161, 11.451], [4.51, 4.327, 17.885], [9.046, 9.546, 13.864], [8.498, 8.987, 16.653], [6.814, 4.599, 15.318], [10.19, 10.923, 16.976], [10.356, 2.388, 13.886], [3.718, 5.582, 14.811], [6.446, 5.199, 17.283], [1.932, 4.655, 16.64], [6.187, 7.157, 16.135], [3.526, 1.577, 19.036], [7.172, 5.268, 10.858]]}, "run_times": ["melt and quench of 2 cells with the learned potential PET-MAD, 64 runs (161 atoms): 1,954 to 5,116 s each on 4 vCPUs (AMD EPYC, Intel Xeon).", "r²SCAN relaxation, 128 runs (161 atoms): 110 to 1,022 s each on 16 vCPUs (AMD EPYC, Intel Xeon).", "HSE06 single point, 4 runs (161 atoms): 421 to 685 s each on 16 vCPUs (AMD EPYC, Intel Xeon)."]}